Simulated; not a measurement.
{"formula": "CoPtSbO6", "space_group": "P-31c", "property": "orbital make-up of the electronic states", "method": {"name": "r²SCAN+U (U = 2.3 eV on Co), with Löwdin's projections of the states", "program": "our DFT code", "known_error": "In our tests on eleven compounds of Cr to Ni, VASP's U, which acts on other orbitals than our DFT code's, gave the d states 1 to 9 points more of the valence edge, in one made the lowest empty state another band's, and moved the d states' centre up by up to 0.4 eV and the anion's p down by up to 0.6 in the five where those were compared, while another choice of orbitals often changes a share by 10 to 60% of itself."}, "notes": ["Our DFT code projects the states on free atoms' orbitals, made orthogonal by Löwdin's method, and our own script averages over energy, so counts and shares are approximate.", "A shell's centre is the mean energy of the middle 80% of its filled states, over all its element's atoms, and its marks are the means around their 10% and 90% points. Its count includes its share of the bonds, so a formally empty shell has one too.", "What a shell has below the lowest energy that is counted, as in the 2s bands of N, O and F, is left out, so its count can be short.", "Energies are from the Fermi level, and states are counted down to −12 eV, or −17 for Sb 5s. A shell may have gaps between its marks, so its centre is a mean and needn't be a level. Weight in a distant band can pull a mark far out, and the centre too.", "The U lowers the filled states of the shell that it acts on and raises the empty ones, so these figures depend on its size.", "Densities of states are of both spins, and are converged to about 5%, except beside narrow peaks and in dips. Those at the Fermi level are averaged over about 0.1 eV, so beside a steep edge they take in its tail.", "The rest of the states lies in shells that aren't named, such as most elements' outer s, or in no orbital, as between the atoms. Most metals' empty p shells aren't projected on, so their neighbours' counts and shares take in part of that weight.", "These states are calculated without spin–orbit coupling, which would split Pt 5d and Sb 5p.", "The remaining notes are on the crystal's structure and ground state.", "r²SCAN+U can choose the wrong magnetic order, or give one to a crystal that really has none."], "caution": "The crystal's structure or ground state is in some doubt; see the notes after the results.", "values": {"filled_shells": {"Co 3d": {"electrons_per_atom": 7.1, "centre_eV": -3.01, "lower_mark_eV": -5.6, "upper_mark_eV": -0.7}, "Pt 5d": {"electrons_per_atom": 7.4, "centre_eV": -4.16, "lower_mark_eV": -7.0, "upper_mark_eV": -0.6}, "Sb 5s": {"electrons_per_atom": 0.7, "centre_eV": -8.31, "lower_mark_eV": -9.1, "upper_mark_eV": -3.5}, "Sb 5p": {"electrons_per_atom": 1.0, "centre_eV": -5.4, "lower_mark_eV": -7.1, "upper_mark_eV": -2.2}, "O 2p": {"electrons_per_atom": 4.9, "centre_eV": -3.49, "lower_mark_eV": -6.8, "upper_mark_eV": -0.9}}, "states_at_the_fermi_level_per_eV_per_atom": 0.34, "mean_states_per_eV_per_atom_in_ranges_from_the_fermi_level": {"−1.5 to 0 eV": 0.72, "−0.3 to 0 eV": 0.63, "0 to 0.3 eV": 0.23, "0 to 1.5 eV": 0.074}, "shares_at_the_fermi_level_percent": {"O 2p": 61, "Pt 5d": 22, "Co 3d": 14, "Sb 5p": 1, "the rest": 2}, "states_at_the_fermi_level_per_eV_per_atom_of_its_element": {"Co 3d": 0.43, "Pt 5d": 0.68, "Sb 5s": 0.008, "Sb 5p": 0.019, "O 2p": 0.31}}, "structure": {"cell": {"a": 5.178, "c": 8.638}, "sites": [["Co", "2b", 0, 0, 0], ["Pt", "2c", "1/3", "2/3", 0.25], ["Sb", "2d", "2/3", "1/3", 0.25], ["O", "12i", 0.0011, 0.346, 0.1288]], "relaxed_in": "r²SCAN+U (U = 2.3 eV on Co)", "starting_structure": "a calculated one from the Alexandria database"}, "ground_state": {"method": "r²SCAN+U", "program": "our DFT code", "energy_above_hull_meV_per_atom": 94, "magnetic_order": "ferromagnetic"}, "notes_on_the_results": {"notes": ["Within 1.5 eV of the Fermi level the density of states, per eV and atom and averaged over about 0.1 eV, is highest (0.91) at −1.20 eV. Within 1.5 eV of the Fermi level it is lowest (0.000) at the upper end of that range.", "The remaining notes are on the crystal's structure and ground state.", "Another structure of this formula, one built by analogy with a form of PtCrSbO₆, in space group P4_2nm, lies 82 meV per atom below the crystal.", "The electrons with a U may settle in several states, and this is the lowest that a search found in this cell.", "The crystal comes out as a metal with its U, which suits insulators: a U favours moments, and an order of charges or orbitals that would open a gap can be missed.", "Spin–orbit coupling takes the ground state's density of states at the Fermi level from 0.34 to 0.44 per eV per atom."]}, "run_times": {"this_property": ["Our DFT code, r²SCAN+U single point with density of states (18 atoms, 256 k-points, 1,800-point k-mesh for the density of states, spin-polarised): 1.9 min on 16 vCPUs (AMD EPYC)."]}}